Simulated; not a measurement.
{"formula": "Ti4PtBi2", "space_group": "I4/mcm", "property": "relaxed structure and formation energy", "method": {"name": "r²SCAN", "program": "dft", "known_error": "On compounds other than oxides and halides in our tests, it missed measured formation enthalpies by 0.06 eV per atom and volumes by 1.6% on average. Its competing phases and elements may have used any of our builds. Put on one zero, their energies agreed within 0.13 meV per atom in nine of ten, but about one magnetic run in fifty ended in another state."}, "notes": ["A learned potential took the relaxation's first steps, and DFT finished it. No distortion of lower symmetry was looked for, except any that an order of spins or orbitals brings, so the crystal may be unstable against one.", "The values with spin–orbit coupling rest on a further run, with no atom moved and the spins started along c. All the others leave it out. In our tests on four compounds of Pb, formation energies lay 0.12 eV per atom below measured enthalpies on average without the coupling, and 0.03 below with it.", "The hull is built from a list of measured and predicted phases of these elements, in the same method. Most of those were relaxed by a learned potential and then loosely by DFT, which in a few left the potential's cell as it was.", "In our tests the cohesive energies of 22 transition metals missed by 0.4 eV per atom on average, and a compound carries its elements' errors in proportion.", "Without spin–orbit coupling, which lowers free atoms of Tl, Pb, Bi and Po, the cohesive energy is too high.", "The states at the Fermi level are averaged over about 0.1 eV.", "The formation energy is relative to ω-Ti (lower in r²SCAN than its usual form), fcc Pt and rhombohedral Bi.", "Our list of phases has no other structure of this formula, so none was compared.", "r²SCAN can give a metal moments that are too large, or that the real one lacks, and can choose the wrong order."], "caution": "Some of these results are doubtful; see the notes after them.", "values": {"formation_energy_eV_per_atom": -0.479, "energy_above_hull_meV_per_atom": 7, "cohesive_energy_eV_per_atom": 4.62, "band_gap_eV": 0.0, "states_at_fermi_level_per_eV_per_atom": 0.54, "unenhanced_sommerfeld_coefficient_mJ_per_K2_per_mol_of_atoms": 1.28, "density_g_per_cm3": 9.25, "volume_Å3_per_atom": 20.64, "magnetic_order": "ferromagnetic", "kind_of_order_is_decided_in_this_method": false, "net_moment_μB_per_formula_unit": 4.0, "formation_energy_with_spin_orbit_eV_per_atom": -0.456, "band_gap_with_spin_orbit_eV": 0.0, "states_at_fermi_level_with_spin_orbit_per_eV_per_atom": 0.56, "dimensions_of_bonding": 3, "is_polar": false, "nearest_neighbours_Å": {"Pt–Pt": 2.58, "Ti–Pt": 2.69, "Ti–Bi": 2.89}, "neighbours": {"Ti": "2 Pt at 2.69 Å, 4 Bi (1 at 2.89, 1 at 2.97 and 2 at 3.10 Å) and 7 Ti (1 at 3.11, 4 at 3.15 and 2 at 3.34 Å)", "Pt": "2 Pt at 2.58 Å and 8 Ti at 2.69 Å", "Bi": "8 Ti (2 at 2.89, 2 at 2.97 and 4 at 3.10 Å)"}, "shortest_distances_of_other_pairs_Å": {"Bi–Bi": 3.95}, "lowest_mixture_of_other_formulas": [{"formula": "Ti5Bi4", "space_group": "I4/m", "share_of_atoms": 0.494, "formation_energy_eV_per_atom": -0.259, "structure_is_from": "Alexandria"}, {"formula": "Ti5Pt3", "space_group": "P-4m2", "share_of_atoms": 0.381, "formation_energy_eV_per_atom": -0.866, "structure_is_by_analogy": true}, {"formula": "Ti8Bi9", "space_group": "P4/nmm", "share_of_atoms": 0.124, "formation_energy_eV_per_atom": -0.227, "structure_is_from": "the Materials Project"}], "energy_above_that_mixture_meV_per_atom": 7}, "structure": {"cell": {"a": 10.576, "c": 5.167}, "sites": [["Ti", "16k", 0.0856, 0.2063, 0], ["Pt", "4a", 0, 0, 0.25], ["Bi", "8h", 0.1413, 0.6413, 0]], "relaxed_in": "r²SCAN", "before_relaxation": {"source": "a calculated one, made by putting other elements into a structure from the Materials Project or the Crystallography Open Database and relaxing it with the learned potential PET-OMat", "space_group": "I4/mcm", "cell": {"a": 10.654, "c": 5.1}, "sites": [["Ti", "16k", 0.0859, 0.2035, 0], ["Pt", "4a", 0, 0, 0.25], ["Bi", "8h", 0.1394, 0.6394, 0]]}}, "notes_on_the_results": {"notes": ["The relaxed crystal is itself among the listed phases, one built by analogy with a form of Ti₄NiBi₂.", "The magnetic order is undecided, since the lowest states are too close to rank with confidence."]}, "run_times": {"relaxation_and_ground_state": ["The learned potential PET-MAD, first guess at the structure, which DFT may not use (14 atoms): 14 s on 4 vCPUs (AMD EPYC).", "r²SCAN single point, 12 runs: from 19 s (14 atoms, 160 k-points, light settings) to 7.5 min (28 atoms, 160 k-points, spin-polarised) on 4 vCPUs (Intel Xeon), summing to 17 min.", "r²SCAN single point, 3 runs (spin-polarised, light settings): from 20 s to 31 s (both of those: 28 atoms, 80 k-points) on 16 vCPUs, summing to 76 s.", "r²SCAN single point (56 atoms, 48 k-points, spin-polarised, light settings): 5 s on one H100 GPU.", "r²SCAN relaxation, 3 runs (spin-polarised): from 13 s (14 atoms, 160 k-points, 5 steps) to 80 s (28 atoms, 80 k-points, 6 steps) on 16 vCPUs (AMD EPYC), summing to 1.8 min.", "r²SCAN relaxation, 2 runs: 23 s (14 atoms, 160 k-points, 5 steps) and 3.0 min (28 atoms, 72 k-points, spin-polarised, 6 steps) on 4 vCPUs (Intel Xeon 6975P-C).", "r²SCAN single point (14 atoms, 160 k-points, spin-polarised, light settings): 1.9 min on 4 vCPUs (Intel Xeon 6975P-C).", "r²SCAN single point with band energies, 2 runs (14 atoms, 320 k-points, spin-polarised): 1.8 min (bands at 13 k-points) and 5.3 min (bands at 129 k-points) on 4 vCPUs (Intel Xeon).", "r²SCAN single point with density of states (14 atoms, 81 k-points, 648-point k-mesh for the density of states, spin-polarised): 51 s on 4 vCPUs (Intel Xeon 6975P-C).", "r²SCAN+SOC single point with density of states (14 atoms, 81 k-points, 648-point k-mesh for the density of states): 2.4 min on 4 vCPUs (Intel Xeon 6975P-C).", "Together these used 3.0 vCPU-hours and 5 s of an H100."]}}